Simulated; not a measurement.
{"formula": "BaNiNpSe3", "space_group": "Cmcm", "property": "plasma frequency and Fermi velocity", "method": {"name": "r²SCAN+rVV10", "program": "The DFT code and BoltzTraP2 26.3.1", "known_error": "In our tests on 28 metals, its plasma frequencies missed the measured ones by 13% in the median and were mostly too high, most of all in the magnets Fe and FeSn, at 1.7 and 2.6 times the measured."}, "notes": ["BoltzTraP2 interpolated the bands from 339 irreducible k-points. The sums over the Fermi surface are at 300 K, without spin–orbit coupling. The plasma frequency is Drude's, unscreened. All electrons are taken to have one mean free path λ, which isn't calculated. Correlations that make electrons heavier are left out.", "In reality an actinide's 5f bands are much changed by spin–orbit coupling and by correlation, which are left out, so these figures are only a rough guide wherever those bands reach the Fermi level.", "These are the figures of the magnetic order that is given, and can change much with that order.", "The remaining notes are on the crystal's structure and ground state.", "A partly filled 5f shell has several states in r²SCAN, and a calculation can end in one that is up to 0.1 eV per atom above the lowest, with another gap and another ranking of the magnetic orders. In our tests, r²SCAN's volumes for metals with moments on uranium, plutonium or americium ran from 6% too small to 15% too large.", "The ground state's moments on neptunium are the spins alone, without the orbital moments that spin–orbit coupling brings. The real moments on neptunium, and their order, may be quite different, and in many such metals they vanish.", "DFT can miss strong correlation in the 5f bands of neptunium, so the real states at the Fermi level may be quite different.", "Without a U, r²SCAN+rVV10 can turn an insulating sulfide or selenide with moments into a metal, as r²SCAN did GaV₄S₈ in our tests, though most such metals had no gap in HSE06 either.", "r²SCAN+rVV10 can give a metal moments that are too large, or that the real one lacks, and can choose the wrong order."], "caution": "The crystal's structure or ground state is in some doubt; see the notes after the results.", "values": {"plasma_frequency_eV": 1.32, "rms_fermi_velocity_1e5_m_per_s": 2.09, "resistivity_times_mean_free_path_1e-16_ohm_m2": 63.0, "lowest_plasma_frequency_eV": 0.63, "highest_plasma_frequency_eV": 1.68, "resistivity_times_mean_free_path_along_best_axis_1e-16_ohm_m2": 38.5, "resistivity_times_mean_free_path_along_worst_axis_1e-16_ohm_m2": 237, "spin_polarisation_of_current_percent": 100}, "structure": {"cell": {"a": 4.125, "b": 13.838, "c": 10.701}, "sites": [["Ba", "4c", 0, 0.2589, 0.25], ["Ni", "4c", 0, 0.5339, 0.25], ["Np", "4a", 0, 0, 0], ["Se", "4c", 0, 0.9384, 0.25], ["Se", "8f", 0, 0.3627, 0.5678]], "relaxed_in": "r²SCAN+rVV10", "starting_structure": "a calculated one from the Alexandria database"}, "ground_state": {"method": "r²SCAN+rVV10", "program": "dft", "energy_above_hull_meV_per_atom": 9, "magnetic_order": "ferrimagnetic", "kind_of_order_is_decided_in_this_method": false}, "notes_on_the_results": {"notes": ["The plasma frequency is 1.68 eV along c, 1.41 along a and 0.63 along b, with a root mean square of 1.32.", "The resistivity times λ is 38.5 × 10⁻¹⁶ Ω m² along c, 57.4 along a and 237 along b, with a harmonic mean of 63.0.", "The mean plasma frequency is 1.32 eV for the majority spin and 0.00 eV for the minority spin, which add in squares. In these sums the two spins have 0.39 and 0.00 states per eV and atom. With one relaxation time, the current's spin polarisation is 100%, in favour of the majority spin.", "The remaining notes are on the crystal's structure and ground state.", "The magnetic order is undecided, since the lowest states are too close to rank with confidence."]}, "run_times": {"this_property": ["r²SCAN+rVV10 single point with band energies, 5 runs (12 atoms, 288 k-points, spin-polarised): from 8.8 min (bands at 320 k-points) to 16 min (bands at 339 k-points) on 16 vCPUs (Intel Xeon), summing to 55 min.", "BoltzTraP2, band interpolation and Boltzmann transport, 3 runs (12 atoms, 8 bands): from 2 s (66 irreducible k-points) to 5 s (339 irreducible k-points) on 4 vCPUs (AMD EPYC), summing to 9 s.", "Together these used 15 vCPU-hours."]}}